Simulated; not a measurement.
{"formula": "InAl2As3", "space_group": "Cc", "property": "point defect", "of": {"defect": "interstitial Al"}, "method": {"name": "HSE06 supercell at one k-point, with the atoms held where r²SCAN+rVV10 left them after a search in PBEsol, and corrected for its size", "program": "VASP 6.6.1, with our DFT code for the band gap and the permittivities, and pydefect 0.10.1 for the correction", "known_error": "This sort of defect wasn't checked systematically, but donors' levels deeper than 0.1 eV were 0.3 eV from measured ones on average, and anion vacancies' 0.5 eV."}, "notes": ["Charges from +3 to +1 were calculated, in a supercell of 48 atoms whose images lie 10.8 Å apart. There, at one mean-value k-point, away from Γ, VASP relaxed seven defect structures with PBEsol, and then, with r²SCAN+rVV10, the best at each charge that the defect held. A relaxation stops, often at its first step in the second functional, once it is predicted to gain under 4 meV more in the first or 8 meV in the second, and that gain is counted. One that runs out of steps may have up to 50 meV left. The size correction (after Kumagai and Oba) uses a static permittivity of 11.4 to 11.6 by axis.", "Each charge's spin was chosen in PBEsol, at a k-point that splits degenerate levels, so a higher one may be the true one. Only its likeliest places were calculated, so a lower one may have been missed. Only the nearest neighbours are listed, so longer bonds may be left out.", "A shallow level's depth isn't the hybrid's own, since the model takes its mass and permittivity from the study in r²SCAN.", "The remaining notes are on the crystal's structure and ground state.", "The gap in r²SCAN+rVV10 is typically 20 to 30% too narrow, by our tests."], "caution": "Some of these results are doubtful; see the notes after them.", "structure": {"cell": {"a": 7.094, "b": 12.304, "c": 7.09, "beta": 109.35}, "sites": [["In", "4a", 0, 0.0862, 0], ["Al", "4a", 0.0007, 0.2534, 0.5007], ["Al", "4a", 0.0006, 0.4172, 1], ["As", "4a", 0.1075, 0.4178, 0.3675], ["As", "4a", 0.1329, 0.2605, 0.8693], ["As", "4a", 0.1367, 0.0926, 0.3901]], "relaxed_in": "r²SCAN+rVV10", "starting_structure": "a calculated one from the Alexandria database"}, "values": {"host_band_gap_eV": 2.04, "stable_charges": [3, 2, 1, 0], "further_charges_may_be_stable": true, "transition_levels": [{"charges": "+3/+2", "above_valence_band_eV": 0.89, "below_conduction_band_eV": 1.14}, {"charges": "+2/+1", "above_valence_band_eV": 1.21, "below_conduction_band_eV": 0.83}, {"charges": "+1/0", "above_valence_band_eV": 2.02, "below_conduction_band_eV": 0.01, "kind": "shallow donor"}]}, "ground_state": {"method": "r²SCAN+rVV10", "program": "our DFT code", "energy_above_hull_meV_per_atom": 3, "magnetic_order": "none"}, "notes_on_the_results": {"notes": ["VASP then ran HSE06 on three of the defect's structures and on the perfect cell, with the atoms held. Those are the states that were stable in r²SCAN or might become so, and the hybrid hasn't tested any other charge. The valence-band top is the perfect cell's highest level, moved by r²SCAN's step from its k-point to the true top, and the gap of 2.0 eV is HSE06's by our DFT code.", "As the Fermi level rises through the gap, the defect's charge goes from +3 to +2, then +1, then 0. (+3/+2) lies 0.89 eV above the valence-band top and 1.14 eV below the conduction-band bottom. (+2/+1) lies 1.21 eV above the valence-band top and 0.83 eV below the conduction-band bottom. (+1/0) is shallow: no supercell had that charge, and a hydrogen-like model with a calculated band mass of 0.12 free-electron masses binds it by roughly 0.012 eV. No negative state was found to be stable in the gap.", "Counting from the valence-band top, the study from r²SCAN+rVV10's energies, in the same gap, has (+3/+2) at 0.86 eV; (+2/+1) at 1.21 eV; (+1/0) shallow, about 0.012 eV from the conduction-band bottom by a hydrogen-like model.", "At a charge of +3, it has 4 As at 2.46 to 2.52 Å. At a charge of +2, with one unpaired electron and 45% of the atoms' spin on one Al and one In, it has 4 As at 2.51 to 2.55 Å and 4 Al at 2.96 to 3.03 Å. At a charge of +1, it has 4 As at 2.53 to 2.61 Å, 4 Al at 2.88 to 3.04 Å and 1 In at 3.07 Å.", "No run was made at a charge of 0, so a deeper state there isn't ruled out. No run was made at a negative charge, since the search stops where PBEsol shows no level of the defect's own for more electrons, so such a state isn't ruled out."]}, "run_times": {"this_property": ["Our DFT code, r²SCAN single point, 2 runs (12 atoms): 22 s (36 k-points) and 24 s (135 k-points) on 4 vCPUs.", "Our DFT code, r²SCAN single point with band energies, 3 runs (12 atoms): from 26 s (4×4×4 k-mesh, bands at 4 k-points) to 30 s (36 k-points, bands at 64 k-points) on 4 vCPUs (Intel Xeon), summing to 83 s.", "Our DFT code, HSE06 single point with band energies (12 atoms, 36 k-points, bands at 2 k-points): 85 s on 16 vCPUs (AMD EPYC).", "Our DFT code, r²SCAN DFPT Γ-point phonons, permittivity and Born charges with their ground state (12 atoms, 60 k-points, 6×6×6 k-mesh for the density and further k-points of its own for the field's response): 10 min on 4 vCPUs (Intel Xeon 6975P-C).", "pydefect, finite-size charge corrections, 13 runs: 2 to 3 s each on 4 vCPUs, summing to 31 s.", "Its runs, timed or not, include those on the perfect crystal, and the semilocal search for the defect's structures."]}}